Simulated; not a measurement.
{"material": "amorphous Y₀.₈B₀.₂O₁.₅ on GaN", "family": "amorphous insulators on GaN and silicon carbide", "design": {"channel": "GaN", "host": "Y", "guest": "B", "share": 0.2, "nitrogen": 0}, "what": "one periodic stack of amorphous Y₀.₈B₀.₂O₁.₅ and GaN(0001), with two interfaces", "formula": "Ga120Y35B9H18N120O75", "method": "Quenched from the melt with the learned potential PET-MAD, and partly relaxed in r²SCAN with the channel's inner planes held. The barriers use this stack's line-up, HSE06 edges for the channel, and dielectric-dependent PBE0 edges for the vibrating glass. The channel is two mirrored halves, whose backs are capped with hydrogen and face each other across a gap.", "check_against_measurements": {"summary": "Barriers for holes were compared with 18 photoemission values from three groups, mostly of simple oxides on GaN. A change of insulator within one group's values was 0.63 eV off, against 1.03 eV for predicting no change, but among the metal oxides alone it was hardly better than predicting no change. Barriers for electrons failed the same check (1.6 eV off, no better than no change), and oxynitrides, the interface's own dipole and the other properties are unchecked.", "properties": {"barrier for holes": {"bar": "missed, with an error in a change of 0.63 eV, where 0.5 was allowed and predicting no change gives 1.03", "least_change_taken_as_resolved": "0.65 eV"}}, "failed": {"barrier for electrons": "an error in a change of 1.63 eV, against a bar of 0.50 and 1.60 for predicting no change"}}, "known_limit": "Against 12 measured cases on GaN and SiC, ten of this method's conduction edges were within about 0.8 eV, as often high as low. MgO's was about 3 eV too low, and that of an oxide of Al and Ti 1.5 eV too high. So a change in the barrier for electrons between insulators was no better than predicting none.", "caveats": ["By our own rule, a cell is partly crystallised if its cations' strongest Bragg peak is over half a perfect crystal's. Glassy ones have 0.15 to 0.4 of it, and some lie between.", "The hybrid's gaps of these glasses can miss those of real films by about 2 eV either way. Silica's is 9.9 eV against a measured 8.9 (Afanas'ev and Stesmans, 2000), and MgO's barriers on GaN are 2.3 eV for holes and 0.1 for electrons, against a measured 1.2 and 2.8 (Supardan and colleagues, 2019)."], "quench_ps": 13.8, "partly_crystallised": false, "strongest_bragg_peak_of_the_cations": 0.19, "barriers_ev": {"electrons": 1.292, "holes": 1.652}, "r2scan_gap_at_one_k_point_ev": 2.298, "largest_force_left_ev_angstrom": 0.071, "structure_from_learned_potential": {"lattice_angstrom": [[9.567, 5.524, 0.0], [-9.567, 5.524, 0.0], [0.0, 0.0, 46.284]], "sites_fractional": [["Ga", 0.0047, 0.5042, 0.6053], ["Ga", 0.1709, 0.8332, 0.6077], ["Ga", 0.0012, 0.0027, 0.6065], ["Ga", 0.1681, 0.3355, 0.6052], ["Ga", 0.3383, 0.6679, 0.607], ["Ga", 0.3349, 0.1705, 0.6075], ["Ga", 0.5093, 0.4998, 0.6075], ["Ga", 0.666, 0.837, 0.6065], ["Ga", 0.5003, 0.0154, 0.6061], ["Ga", 0.677, 0.3386, 0.604], ["Ga", 0.8367, 0.6706, 0.6043], ["Ga", 0.8326, 0.1695, 0.6054], ["N", 0.172, 0.6693, 0.5926], ["N", 0.3293, 0.0024, 0.5923], ["N", 0.1677, 0.1683, 0.5924], ["N", 0.3408, 0.5012, 0.5929], ["N", 0.4999, 0.8414, 0.5935], ["N", 0.5049, 0.3326, 0.5927], ["N", 0.6689, 0.6701, 0.5927], ["N", 0.8351, 0.002, 0.5923], ["N", 0.671, 0.1719, 0.5905], ["N", 0.8394, 0.5064, 0.5903], ["N", 0.0049, 0.8369, 0.5932], ["N", 0.0015, 0.3367, 0.5921], ["Ga", 0.1677, 0.6675, 0.5504], ["Ga", 0.3326, 0.0003, 0.5504], ["Ga", 0.167, 0.1665, 0.5503], ["Ga", 0.3347, 0.5003, 0.5506], ["Ga", 0.4998, 0.8346, 0.5509], ["Ga", 0.5001, 0.3329, 0.5504], ["Ga", 0.6664, 0.6668, 0.5503], ["Ga", 0.8337, 0.0001, 0.5503], ["Ga", 0.6671, 0.167, 0.5493], ["Ga", 0.8341, 0.5007, 0.5491], ["Ga", 0.0015, 0.8343, 0.5505], ["Ga", 1.0, 0.3337, 0.55], ["N", 0.0, 0.5, 0.5363], ["N", 0.1667, 0.8333, 0.5363], ["N", 0.0, 0.0, 0.5363], ["N", 0.1667, 0.3333, 0.5363], ["N", 0.3333, 0.6667, 0.5363], ["N", 0.3333, 0.1667, 0.5363], ["N", 0.5, 0.5, 0.5363], ["N", 0.6667, 0.8333, 0.5363], ["N", 0.5, 0.0, 0.5363], ["N", 0.6667, 0.3333, 0.5363], ["N", 0.8333, 0.6667, 0.5363], ["N", 0.8333, 0.1667, 0.5363], ["Ga", 0.0, 0.5, 0.494], ["Ga", 0.1667, 0.8333, 0.494], ["Ga", 0.0, 0.0, 0.494], ["Ga", 0.1667, 0.3333, 0.494], ["Ga", 0.3333, 0.6667, 0.494], ["Ga", 0.3333, 0.1667, 0.494], ["Ga", 0.5, 0.5, 0.494], ["Ga", 0.6667, 0.8333, 0.494], ["Ga", 0.5, 0.0, 0.494], ["Ga", 0.6667, 0.3333, 0.494], ["Ga", 0.8333, 0.6667, 0.494], ["Ga", 0.8333, 0.1667, 0.494], ["N", 0.1667, 0.6667, 0.4801], ["N", 0.3333, 1.0, 0.4801], ["N", 0.1667, 0.1667, 0.4801], ["N", 0.3333, 0.5, 0.4801], ["N", 0.5, 0.8333, 0.4801], ["N", 0.5, 0.3333, 0.4801], ["N", 0.6667, 0.6667, 0.4801], ["N", 0.8333, 1.0, 0.4801], ["N", 0.6667, 0.1667, 0.4801], ["N", 0.8333, 0.5, 0.4801], ["N", 0.0, 0.8333, 0.4801], ["N", 1.0, 0.3333, 0.4801], ["Ga", 0.1667, 0.6667, 0.4379], ["Ga", 0.3333, 1.0, 0.4379], ["Ga", 0.1667, 0.1667, 0.4379], ["Ga", 0.3333, 0.5, 0.4379], ["Ga", 0.5, 0.8333, 0.4379], ["Ga", 0.5, 0.3333, 0.4379], ["Ga", 0.6667, 0.6667, 0.4379], ["Ga", 0.8333, 1.0, 0.4379], ["Ga", 0.6667, 0.1667, 0.4379], ["Ga", 0.8333, 0.5, 0.4379], ["Ga", 0.0, 0.8333, 0.4379], ["Ga", 1.0, 0.3333, 0.4379], ["N", 0.0, 0.5, 0.424], ["N", 0.1667, 0.8333, 0.424], ["N", 0.0, 0.0, 0.424], ["N", 0.1667, 0.3333, 0.424], ["N", 0.3333, 0.6667, 0.424], ["N", 0.3333, 0.1667, 0.424], ["N", 0.5, 0.5, 0.424], ["N", 0.6667, 0.8333, 0.424], ["N", 0.5, 0.0, 0.424], ["N", 0.6667, 0.3333, 0.424], ["N", 0.8333, 0.6667, 0.424], ["N", 0.8333, 0.1667, 0.424], ["Ga", 0.0, 0.5, 0.3817], ["Ga", 0.1667, 0.8333, 0.3817], ["Ga", 0.0, 0.0, 0.3817], ["Ga", 0.1667, 0.3333, 0.3817], ["Ga", 0.3333, 0.6667, 0.3817], ["Ga", 0.3333, 0.1667, 0.3817], ["Ga", 0.5, 0.5, 0.3817], ["Ga", 0.6667, 0.8333, 0.3817], ["Ga", 0.5, 0.0, 0.3817], ["Ga", 0.6667, 0.3333, 0.3817], ["Ga", 0.8333, 0.6667, 0.3817], ["Ga", 0.8333, 0.1667, 0.3817], ["N", 0.1667, 0.6667, 0.3679], ["N", 0.3333, 1.0, 0.3679], ["N", 0.1667, 0.1667, 0.3679], ["N", 0.3333, 0.5, 0.3679], ["N", 0.5, 0.8333, 0.3679], ["N", 0.5, 0.3333, 0.3679], ["N", 0.6667, 0.6667, 0.3679], ["N", 0.8333, 1.0, 0.3679], ["N", 0.6667, 0.1667, 0.3679], ["N", 0.8333, 0.5, 0.3679], ["N", 0.0, 0.8333, 0.3679], ["N", 1.0, 0.3333, 0.3679], ["H", 0.3333, 1.0, 0.3459], ["H", 0.1667, 0.1667, 0.3459], ["H", 0.3333, 0.5, 0.3459], ["H", 0.5, 0.8333, 0.3459], ["H", 0.6667, 0.6667, 0.3459], ["H", 0.6667, 0.1667, 0.3459], ["H", 0.8333, 0.5, 0.3459], ["H", 0.0, 0.8333, 0.3459], ["H", 1.0, 0.3333, 0.3459], ["Ga", 0.9971, 0.4962, 0.0043], ["Ga", 0.1693, 0.8275, 0.9988], ["Ga", 0.0003, 0.9949, 0.9992], ["Ga", 0.1663, 0.3303, 0.9986], ["Ga", 0.3307, 0.6614, 0.9993], ["Ga", 0.3273, 0.1614, 0.9996], ["Ga", 0.506, 0.508, 0.9993], ["Ga", 0.6703, 0.8347, 0.9979], ["Ga", 0.4983, 0.9992, 0.9999], ["Ga", 0.6581, 0.3319, 0.999], ["Ga", 0.8382, 0.6604, 0.0019], ["Ga", 0.8294, 0.1677, 0.0007], ["N", 0.1673, 0.6635, 0.0148], ["N", 0.3321, 0.9974, 0.0137], ["N", 0.1625, 0.1633, 0.0138], ["N", 0.3335, 0.4972, 0.0133], ["N", 0.5006, 0.8307, 0.0126], ["N", 0.4939, 0.333, 0.0134], ["N", 0.6749, 0.6719, 0.0137], ["N", 0.8342, 0.0006, 0.0128], ["N", 0.663, 0.1674, 0.0138], ["N", 0.8263, 0.4912, 0.0154], ["N", 0.0028, 0.8303, 0.0136], ["N", 0.9996, 0.3296, 0.0144], ["Ga", 0.1679, 0.6675, 0.0564], ["Ga", 0.3332, 0.9998, 0.0557], ["Ga", 0.1662, 0.1665, 0.0557], ["Ga", 0.3332, 0.4994, 0.0555], ["Ga", 0.5004, 0.8329, 0.0553], ["Ga", 0.4991, 0.3333, 0.0555], ["Ga", 0.6676, 0.6677, 0.0559], ["Ga", 0.8335, 0.9997, 0.0554], ["Ga", 0.6661, 0.1671, 0.0559], ["Ga", 0.8314, 0.4984, 0.057], ["Ga", 0.0011, 0.8336, 0.0558], ["Ga", 0.0005, 0.3321, 0.0563], ["N", 0.0, 0.5, 0.0699], ["N", 0.1667, 0.8333, 0.0699], ["N", 0.0, 0.0, 0.0699], ["N", 0.1667, 0.3333, 0.0699], ["N", 0.3333, 0.6667, 0.0699], ["N", 0.3333, 0.1667, 0.0699], ["N", 0.5, 0.5, 0.0699], ["N", 0.6667, 0.8333, 0.0699], ["N", 0.5, 0.0, 0.0699], ["N", 0.6667, 0.3333, 0.0699], ["N", 0.8333, 0.6667, 0.0699], ["N", 0.8333, 0.1667, 0.0699], ["Ga", 0.0, 0.5, 0.1122], ["Ga", 0.1667, 0.8333, 0.1122], ["Ga", 0.0, 0.0, 0.1122], ["Ga", 0.1667, 0.3333, 0.1122], ["Ga", 0.3333, 0.6667, 0.1122], ["Ga", 0.3333, 0.1667, 0.1122], ["Ga", 0.5, 0.5, 0.1122], ["Ga", 0.6667, 0.8333, 0.1122], ["Ga", 0.5, 0.0, 0.1122], ["Ga", 0.6667, 0.3333, 0.1122], ["Ga", 0.8333, 0.6667, 0.1122], ["Ga", 0.8333, 0.1667, 0.1122], ["N", 0.1667, 0.6667, 0.1261], ["N", 0.3333, 1.0, 0.1261], ["N", 0.1667, 0.1667, 0.1261], ["N", 0.3333, 0.5, 0.1261], ["N", 0.5, 0.8333, 0.1261], ["N", 0.5, 0.3333, 0.1261], ["N", 0.6667, 0.6667, 0.1261], ["N", 0.8333, 1.0, 0.1261], ["N", 0.6667, 0.1667, 0.1261], ["N", 0.8333, 0.5, 0.1261], ["N", 0.0, 0.8333, 0.1261], ["N", 1.0, 0.3333, 0.1261], ["Ga", 0.1667, 0.6667, 0.1683], ["Ga", 0.3333, 1.0, 0.1683], ["Ga", 0.1667, 0.1667, 0.1683], ["Ga", 0.3333, 0.5, 0.1683], ["Ga", 0.5, 0.8333, 0.1683], ["Ga", 0.5, 0.3333, 0.1683], ["Ga", 0.6667, 0.6667, 0.1683], ["Ga", 0.8333, 1.0, 0.1683], ["Ga", 0.6667, 0.1667, 0.1683], ["Ga", 0.8333, 0.5, 0.1683], ["Ga", 0.0, 0.8333, 0.1683], ["Ga", 1.0, 0.3333, 0.1683], ["N", 0.0, 0.5, 0.1822], ["N", 0.1667, 0.8333, 0.1822], ["N", 0.0, 0.0, 0.1822], ["N", 0.1667, 0.3333, 0.1822], ["N", 0.3333, 0.6667, 0.1822], ["N", 0.3333, 0.1667, 0.1822], ["N", 0.5, 0.5, 0.1822], ["N", 0.6667, 0.8333, 0.1822], ["N", 0.5, 0.0, 0.1822], ["N", 0.6667, 0.3333, 0.1822], ["N", 0.8333, 0.6667, 0.1822], ["N", 0.8333, 0.1667, 0.1822], ["Ga", 0.0, 0.5, 0.2245], ["Ga", 0.1667, 0.8333, 0.2245], ["Ga", 0.0, 0.0, 0.2245], ["Ga", 0.1667, 0.3333, 0.2245], ["Ga", 0.3333, 0.6667, 0.2245], ["Ga", 0.3333, 0.1667, 0.2245], ["Ga", 0.5, 0.5, 0.2245], ["Ga", 0.6667, 0.8333, 0.2245], ["Ga", 0.5, 0.0, 0.2245], ["Ga", 0.6667, 0.3333, 0.2245], ["Ga", 0.8333, 0.6667, 0.2245], ["Ga", 0.8333, 0.1667, 0.2245], ["N", 0.1667, 0.6667, 0.2383], ["N", 0.3333, 1.0, 0.2383], ["N", 0.1667, 0.1667, 0.2383], ["N", 0.3333, 0.5, 0.2383], ["N", 0.5, 0.8333, 0.2383], ["N", 0.5, 0.3333, 0.2383], ["N", 0.6667, 0.6667, 0.2383], ["N", 0.8333, 1.0, 0.2383], ["N", 0.6667, 0.1667, 0.2383], ["N", 0.8333, 0.5, 0.2383], ["N", 0.0, 0.8333, 0.2383], ["N", 1.0, 0.3333, 0.2383], ["H", 0.3333, 1.0, 0.2603], ["H", 0.1667, 0.1667, 0.2603], ["H", 0.3333, 0.5, 0.2603], ["H", 0.5, 0.8333, 0.2603], ["H", 0.6667, 0.6667, 0.2603], ["H", 0.6667, 0.1667, 0.2603], ["H", 0.8333, 0.5, 0.2603], ["H", 0.0, 0.8333, 0.2603], ["H", 1.0, 0.3333, 0.2603], ["Y", 0.4315, 0.8614, 0.8034], ["Y", 0.6547, 0.1774, 0.935], ["O", 0.4473, 0.5075, 0.8453], ["O", 0.4628, 0.1242, 0.7811], ["O", 0.3281, 0.1846, 0.6475], ["O", 0.3217, 0.0172, 0.8223], ["Y", 0.1223, 0.1792, 0.8068], ["O", 0.1474, 0.3252, 0.9589], ["O", 0.8759, 0.0312, 0.8939], ["O", 0.1846, 0.9062, 0.8833], ["O", 0.188, 0.8367, 0.6482], ["O", 0.3668, 0.468, 0.9006], ["Y", 0.1045, 0.5064, 0.8013], ["Y", 0.1594, 0.9576, 0.9344], ["Y", 0.4484, 0.344, 0.9379], ["O", 0.0365, 0.6017, 0.8347], ["O", 0.4465, 0.8565, 0.8524], ["O", 0.8615, 0.632, 0.9615], ["B", 0.7853, 0.3539, 0.7718], ["Y", 0.4413, 0.5054, 0.7986], ["O", 0.6254, 0.3239, 0.959], ["Y", 0.9779, 0.1737, 0.6696], ["O", 0.6518, 0.9127, 0.814], ["Y", 0.8007, 0.1421, 0.8037], ["O", 0.3785, 0.2555, 0.8102], ["O", 0.9181, 0.0693, 0.7792], ["Y", 0.3428, 0.4635, 0.6673], ["Y", 0.0006, 0.9448, 0.8688], ["B", 0.8549, 0.5263, 0.6464], ["O", 0.5145, 0.8899, 0.7589], ["Y", 0.4885, 0.7319, 0.7268], ["O", 0.3094, 0.2834, 0.7055], ["Y", 0.2116, 0.3877, 0.7373], ["O", 0.5219, 0.4802, 0.6471], ["O", 0.0145, 0.2999, 0.8214], ["O", 0.0281, 0.5331, 0.7051], ["O", 0.8049, 0.4678, 0.7565], ["O", 0.6804, 0.6047, 0.7953], ["O", 0.6062, 0.5366, 0.9037], ["Y", 0.8128, 0.3633, 0.7149], ["O", 0.5691, 0.0011, 0.902], ["O", 0.9429, 0.8112, 0.9071], ["O", 0.5443, 0.54, 0.9607], ["O", 0.1751, 0.1348, 0.7454], ["B", 0.4005, 0.1465, 0.8037], ["O", 0.2195, 0.3772, 0.7839], ["O", 0.0987, 0.9605, 0.8012], ["O", 0.2102, 0.638, 0.8932], ["O", 0.3257, 0.6535, 0.9593], ["O", 0.0116, 0.9196, 0.7043], ["Y", 0.1794, 0.9995, 0.6709], ["B", 0.202, 0.9283, 0.8049], ["O", 0.9846, 0.5007, 0.9648], ["Y", 0.9825, 0.23, 0.8665], ["O", 0.9982, 0.9972, 0.6473], ["O", 0.7731, 0.4041, 0.8611], ["Y", 0.4061, 0.0138, 0.8742], ["Y", 0.142, 0.5015, 0.933], ["Y", 0.9632, 0.1414, 0.9376], ["O", 0.8148, 0.172, 0.9604], ["O", 0.2106, 0.8335, 0.7878], ["Y", 0.3533, 0.632, 0.8621], ["Y", 0.6906, 0.5877, 0.7434], ["O", 0.9818, 0.5322, 0.6449], ["Y", 0.8257, 0.8468, 0.8032], ["O", 0.5085, 0.0018, 0.9599], ["Y", 0.7999, 0.8047, 0.6741], ["O", 0.154, 0.3308, 0.6449], ["B", 0.098, 0.5995, 0.7302], ["B", 0.5058, 0.5712, 0.8996], ["O", 0.6774, 0.8394, 0.957], ["Y", 0.8171, 0.546, 0.8248], ["Y", 0.7536, 0.7108, 0.9339], ["O", 0.6303, 0.172, 0.6989], ["O", 0.9969, 0.9802, 0.9588], ["Y", 0.6202, 0.9998, 0.669], ["O", 0.6763, 0.4448, 0.7049], ["O", 0.5157, 0.0846, 0.643], ["O", 0.7976, 0.9966, 0.6937], ["O", 0.1075, 0.5249, 0.753], ["O", 0.7464, 0.1735, 0.8529], ["O", 0.9371, 0.552, 0.92], ["Y", 0.3967, 0.3101, 0.8637], ["O", 0.845, 0.6475, 0.6457], ["O", 0.0137, 0.3161, 0.9077], ["Y", 0.9189, 0.0234, 0.7329], ["O", 0.1765, 0.817, 0.9596], ["O", 0.6618, 0.8372, 0.6459], ["O", 0.4681, 0.5459, 0.7514], ["O", 0.3139, 0.072, 0.7164], ["O", 0.6705, 0.7245, 0.7119], ["O", 0.0144, 0.2425, 0.7151], ["Y", 0.6749, 0.9432, 0.8655], ["Y", 0.5408, 0.2899, 0.6705], ["O", 0.3268, 0.6395, 0.6462], ["O", 0.4158, 0.191, 0.9019], ["O", 0.3041, 0.1513, 0.96], ["O", 0.8839, 0.8092, 0.7576], ["O", 0.8163, 0.1654, 0.6447], ["O", 0.1658, 0.7435, 0.7282], ["O", 0.8879, 0.7571, 0.8416], ["O", 0.3032, 0.5628, 0.7044], ["O", 0.3308, 0.6365, 0.8119], ["O", 0.4393, 0.8695, 0.6987], ["B", 0.6907, 0.2667, 0.8551], ["O", 0.8266, 0.3677, 0.7999], ["Y", 0.1027, 0.884, 0.7483], ["Y", 0.0367, 0.6718, 0.8812], ["Y", 0.5024, 0.0538, 0.7364], ["O", 0.7413, 0.227, 0.7577], ["O", 0.5425, 0.7147, 0.8952], ["Y", 0.4922, 0.823, 0.9367], ["Y", 0.2244, 0.6977, 0.6787], ["B", 0.9263, 0.5645, 0.9488], ["O", 0.1662, 0.1887, 0.8571], ["B", 0.2697, 0.1682, 0.723], ["O", 0.733, 0.3949, 0.6439], ["O", 0.8952, 0.0236, 0.8374], ["O", 0.5502, 0.2114, 0.8497]]}, "structure_after_r2scan": {"lattice_angstrom": [[9.567, 5.524, 0.0], [-9.567, 5.524, 0.0], [0.0, 0.0, 46.284]], "sites_fractional": [["Ga", 0.0045, 0.5038, 0.6053], ["Ga", 0.1705, 0.8329, 0.6078], ["Ga", 0.0002, 0.0018, 0.6066], ["Ga", 0.1663, 0.3338, 0.6056], ["Ga", 0.3372, 0.6663, 0.6073], ["Ga", 0.3339, 0.1695, 0.6076], ["Ga", 0.5082, 0.4986, 0.6078], ["Ga", 0.6653, 0.8359, 0.6065], ["Ga", 0.4997, 0.0145, 0.6061], ["Ga", 0.6767, 0.3379, 0.6038], ["Ga", 0.8362, 0.6699, 0.6044], ["Ga", 0.8315, 0.168, 0.6057], ["N", 0.1715, 0.6687, 0.5928], ["N", 0.3289, 0.0019, 0.5924], ["N", 0.167, 0.1675, 0.5925], ["N", 0.3393, 0.4997, 0.5932], ["N", 0.499, 0.8403, 0.5937], ["N", 0.5046, 0.3319, 0.5928], ["N", 0.6685, 0.6689, 0.5928], ["N", 0.8345, 0.0013, 0.5924], ["N", 0.6707, 0.1713, 0.5906], ["N", 0.8395, 0.5061, 0.5904], ["N", 0.0043, 0.8361, 0.5933], ["N", 0.0004, 0.3358, 0.5924], ["Ga", 0.1677, 0.6675, 0.5504], ["Ga", 0.3325, 0.0003, 0.5504], ["Ga", 0.1669, 0.1665, 0.5504], ["Ga", 0.3345, 0.5001, 0.5507], ["Ga", 0.4995, 0.8345, 0.5509], ["Ga", 0.4999, 0.3328, 0.5504], ["Ga", 0.6663, 0.6667, 0.5503], ["Ga", 0.8336, 0.0001, 0.5503], ["Ga", 0.6672, 0.1669, 0.5493], ["Ga", 0.8343, 0.5008, 0.549], ["Ga", 0.0014, 0.8343, 0.5505], ["Ga", 0.9999, 0.3336, 0.5501], ["N", 0.0, 0.5, 0.5363], ["N", 0.1667, 0.8333, 0.5363], ["N", 0.0, 0.0, 0.5363], ["N", 0.1667, 0.3333, 0.5363], ["N", 0.3333, 0.6667, 0.5363], ["N", 0.3333, 0.1667, 0.5363], ["N", 0.5, 0.5, 0.5363], ["N", 0.6667, 0.8333, 0.5363], ["N", 0.5, 0.0, 0.5363], ["N", 0.6667, 0.3333, 0.5363], ["N", 0.8333, 0.6667, 0.5363], ["N", 0.8333, 0.1667, 0.5363], ["Ga", 0.0, 0.5, 0.494], ["Ga", 0.1667, 0.8333, 0.494], ["Ga", 0.0, 0.0, 0.494], ["Ga", 0.1667, 0.3333, 0.494], ["Ga", 0.3333, 0.6667, 0.494], ["Ga", 0.3333, 0.1667, 0.494], ["Ga", 0.5, 0.5, 0.494], ["Ga", 0.6667, 0.8333, 0.494], ["Ga", 0.5, 0.0, 0.494], ["Ga", 0.6667, 0.3333, 0.494], ["Ga", 0.8333, 0.6667, 0.494], ["Ga", 0.8333, 0.1667, 0.494], ["N", 0.1667, 0.6667, 0.4801], ["N", 0.3333, 1.0, 0.4801], ["N", 0.1667, 0.1667, 0.4801], ["N", 0.3333, 0.5, 0.4801], ["N", 0.5, 0.8333, 0.4801], ["N", 0.5, 0.3333, 0.4801], ["N", 0.6667, 0.6667, 0.4801], ["N", 0.8333, 1.0, 0.4801], ["N", 0.6667, 0.1667, 0.4801], ["N", 0.8333, 0.5, 0.4801], ["N", 0.0, 0.8333, 0.4801], ["N", 1.0, 0.3333, 0.4801], ["Ga", 0.1667, 0.6667, 0.4379], ["Ga", 0.3333, 1.0, 0.4379], ["Ga", 0.1667, 0.1667, 0.4379], ["Ga", 0.3333, 0.5, 0.4379], ["Ga", 0.5, 0.8333, 0.4379], ["Ga", 0.5, 0.3333, 0.4379], ["Ga", 0.6667, 0.6667, 0.4379], ["Ga", 0.8333, 1.0, 0.4379], ["Ga", 0.6667, 0.1667, 0.4379], ["Ga", 0.8333, 0.5, 0.4379], ["Ga", 0.0, 0.8333, 0.4379], ["Ga", 1.0, 0.3333, 0.4379], ["N", 0.0, 0.5, 0.424], ["N", 0.1667, 0.8333, 0.424], ["N", 0.0, 0.0, 0.424], ["N", 0.1667, 0.3333, 0.424], ["N", 0.3333, 0.6667, 0.424], ["N", 0.3333, 0.1667, 0.424], ["N", 0.5, 0.5, 0.424], ["N", 0.6667, 0.8333, 0.424], ["N", 0.5, 0.0, 0.424], ["N", 0.6667, 0.3333, 0.424], ["N", 0.8333, 0.6667, 0.424], ["N", 0.8333, 0.1667, 0.424], ["Ga", 0.0, 0.5, 0.3817], ["Ga", 0.1667, 0.8333, 0.3817], ["Ga", 0.0, 0.0, 0.3817], ["Ga", 0.1667, 0.3333, 0.3817], ["Ga", 0.3333, 0.6667, 0.3817], ["Ga", 0.3333, 0.1667, 0.3817], ["Ga", 0.5, 0.5, 0.3817], ["Ga", 0.6667, 0.8333, 0.3817], ["Ga", 0.5, 0.0, 0.3817], ["Ga", 0.6667, 0.3333, 0.3817], ["Ga", 0.8333, 0.6667, 0.3817], ["Ga", 0.8333, 0.1667, 0.3817], ["N", 0.1667, 0.6667, 0.3679], ["N", 0.3333, 1.0, 0.3679], ["N", 0.1667, 0.1667, 0.3679], ["N", 0.3333, 0.5, 0.3679], ["N", 0.5, 0.8333, 0.3679], ["N", 0.5, 0.3333, 0.3679], ["N", 0.6667, 0.6667, 0.3679], ["N", 0.8333, 1.0, 0.3679], ["N", 0.6667, 0.1667, 0.3679], ["N", 0.8333, 0.5, 0.3679], ["N", 0.0, 0.8333, 0.3679], ["N", 1.0, 0.3333, 0.3679], ["H", 0.3333, 1.0, 0.3459], ["H", 0.1667, 0.1667, 0.3459], ["H", 0.3333, 0.5, 0.3459], ["H", 0.5, 0.8333, 0.3459], ["H", 0.6667, 0.6667, 0.3459], ["H", 0.6667, 0.1667, 0.3459], ["H", 0.8333, 0.5, 0.3459], ["H", 0.0, 0.8333, 0.3459], ["H", 1.0, 0.3333, 0.3459], ["Ga", 0.9956, 0.4962, 0.0049], ["Ga", 0.1672, 0.8277, 0.9993], ["Ga", 0.9979, 0.9953, 0.9995], ["Ga", 0.1641, 0.3304, 0.9991], ["Ga", 0.3295, 0.6609, 0.0001], ["Ga", 0.3267, 0.1629, 0.9988], ["Ga", 0.504, 0.5064, 0.9991], ["Ga", 0.6677, 0.8342, 0.9982], ["Ga", 0.4959, 0.9967, 0.9997], ["Ga", 0.6574, 0.3308, 0.999], ["Ga", 0.8366, 0.6599, 0.0022], ["Ga", 0.8279, 0.1677, 0.0002], ["N", 0.166, 0.6639, 0.015], ["N", 0.3311, 0.9984, 0.0133], ["N", 0.1619, 0.1632, 0.0136], ["N", 0.3325, 0.4965, 0.0135], ["N", 0.4991, 0.8301, 0.013], ["N", 0.4933, 0.3325, 0.0132], ["N", 0.6732, 0.6711, 0.0135], ["N", 0.8322, 0.0008, 0.0128], ["N", 0.6612, 0.1658, 0.0135], ["N", 0.8247, 0.491, 0.0156], ["N", 0.0008, 0.8304, 0.0137], ["N", 0.9973, 0.3291, 0.0146], ["Ga", 0.1678, 0.6677, 0.0566], ["Ga", 0.3332, 0.0003, 0.0555], ["Ga", 0.1663, 0.1665, 0.0556], ["Ga", 0.3332, 0.4992, 0.0556], ["Ga", 0.5002, 0.8331, 0.0555], ["Ga", 0.4988, 0.3331, 0.0554], ["Ga", 0.6673, 0.6677, 0.0558], ["Ga", 0.8332, 0.9999, 0.0554], ["Ga", 0.6659, 0.1669, 0.0558], ["Ga", 0.831, 0.4983, 0.0571], ["Ga", 0.0008, 0.8336, 0.0559], ["Ga", 1.0, 0.3318, 0.0564], ["N", 0.0, 0.5, 0.0699], ["N", 0.1667, 0.8333, 0.0699], ["N", 0.0, 0.0, 0.0699], ["N", 0.1667, 0.3333, 0.0699], ["N", 0.3333, 0.6667, 0.0699], ["N", 0.3333, 0.1667, 0.0699], ["N", 0.5, 0.5, 0.0699], ["N", 0.6667, 0.8333, 0.0699], ["N", 0.5, 0.0, 0.0699], ["N", 0.6667, 0.3333, 0.0699], ["N", 0.8333, 0.6667, 0.0699], ["N", 0.8333, 0.1667, 0.0699], ["Ga", 0.0, 0.5, 0.1122], ["Ga", 0.1667, 0.8333, 0.1122], ["Ga", 0.0, 0.0, 0.1122], ["Ga", 0.1667, 0.3333, 0.1122], ["Ga", 0.3333, 0.6667, 0.1122], ["Ga", 0.3333, 0.1667, 0.1122], ["Ga", 0.5, 0.5, 0.1122], ["Ga", 0.6667, 0.8333, 0.1122], ["Ga", 0.5, 0.0, 0.1122], ["Ga", 0.6667, 0.3333, 0.1122], ["Ga", 0.8333, 0.6667, 0.1122], ["Ga", 0.8333, 0.1667, 0.1122], ["N", 0.1667, 0.6667, 0.1261], ["N", 0.3333, 1.0, 0.1261], ["N", 0.1667, 0.1667, 0.1261], ["N", 0.3333, 0.5, 0.1261], ["N", 0.5, 0.8333, 0.1261], ["N", 0.5, 0.3333, 0.1261], ["N", 0.6667, 0.6667, 0.1261], ["N", 0.8333, 1.0, 0.1261], ["N", 0.6667, 0.1667, 0.1261], ["N", 0.8333, 0.5, 0.1261], ["N", 0.0, 0.8333, 0.1261], ["N", 1.0, 0.3333, 0.1261], ["Ga", 0.1667, 0.6667, 0.1683], ["Ga", 0.3333, 1.0, 0.1683], ["Ga", 0.1667, 0.1667, 0.1683], ["Ga", 0.3333, 0.5, 0.1683], ["Ga", 0.5, 0.8333, 0.1683], ["Ga", 0.5, 0.3333, 0.1683], ["Ga", 0.6667, 0.6667, 0.1683], ["Ga", 0.8333, 1.0, 0.1683], ["Ga", 0.6667, 0.1667, 0.1683], ["Ga", 0.8333, 0.5, 0.1683], ["Ga", 0.0, 0.8333, 0.1683], ["Ga", 1.0, 0.3333, 0.1683], ["N", 0.0, 0.5, 0.1822], ["N", 0.1667, 0.8333, 0.1822], ["N", 0.0, 0.0, 0.1822], ["N", 0.1667, 0.3333, 0.1822], ["N", 0.3333, 0.6667, 0.1822], ["N", 0.3333, 0.1667, 0.1822], ["N", 0.5, 0.5, 0.1822], ["N", 0.6667, 0.8333, 0.1822], ["N", 0.5, 0.0, 0.1822], ["N", 0.6667, 0.3333, 0.1822], ["N", 0.8333, 0.6667, 0.1822], ["N", 0.8333, 0.1667, 0.1822], ["Ga", 0.0, 0.5, 0.2245], ["Ga", 0.1667, 0.8333, 0.2245], ["Ga", 0.0, 0.0, 0.2245], ["Ga", 0.1667, 0.3333, 0.2245], ["Ga", 0.3333, 0.6667, 0.2245], ["Ga", 0.3333, 0.1667, 0.2245], ["Ga", 0.5, 0.5, 0.2245], ["Ga", 0.6667, 0.8333, 0.2245], ["Ga", 0.5, 0.0, 0.2245], ["Ga", 0.6667, 0.3333, 0.2245], ["Ga", 0.8333, 0.6667, 0.2245], ["Ga", 0.8333, 0.1667, 0.2245], ["N", 0.1667, 0.6667, 0.2383], ["N", 0.3333, 1.0, 0.2383], ["N", 0.1667, 0.1667, 0.2383], ["N", 0.3333, 0.5, 0.2383], ["N", 0.5, 0.8333, 0.2383], ["N", 0.5, 0.3333, 0.2383], ["N", 0.6667, 0.6667, 0.2383], ["N", 0.8333, 1.0, 0.2383], ["N", 0.6667, 0.1667, 0.2383], ["N", 0.8333, 0.5, 0.2383], ["N", 0.0, 0.8333, 0.2383], ["N", 1.0, 0.3333, 0.2383], ["H", 0.3333, 1.0, 0.2603], ["H", 0.1667, 0.1667, 0.2603], ["H", 0.3333, 0.5, 0.2603], ["H", 0.5, 0.8333, 0.2603], ["H", 0.6667, 0.6667, 0.2603], ["H", 0.6667, 0.1667, 0.2603], ["H", 0.8333, 0.5, 0.2603], ["H", 0.0, 0.8333, 0.2603], ["H", 1.0, 0.3333, 0.2603], ["Y", 0.4245, 0.8594, 0.804], ["Y", 0.6438, 0.1669, 0.9346], ["O", 0.4382, 0.4896, 0.8441], ["O", 0.4252, 0.0755, 0.7808], ["O", 0.3262, 0.1807, 0.6477], ["O", 0.2886, 0.9789, 0.8225], ["Y", 0.1179, 0.173, 0.8058], ["O", 0.1394, 0.3259, 0.9598], ["O", 0.8752, 0.0321, 0.8938], ["O", 0.1834, 0.9127, 0.8852], ["O", 0.184, 0.8346, 0.6483], ["O", 0.3793, 0.4666, 0.9002], ["Y", 0.0955, 0.5129, 0.8027], ["Y", 0.1544, 0.959, 0.9351], ["Y", 0.4597, 0.3464, 0.9359], ["O", 0.02, 0.5825, 0.8409], ["O", 0.4441, 0.8433, 0.8527], ["O", 0.8582, 0.6303, 0.9617], ["B", 0.7824, 0.3558, 0.7731], ["Y", 0.4337, 0.512, 0.7979], ["O", 0.6266, 0.3199, 0.9591], ["Y", 0.9726, 0.1693, 0.6704], ["O", 0.6469, 0.9139, 0.8135], ["Y", 0.7991, 0.1438, 0.804], ["O", 0.3596, 0.2219, 0.8101], ["O", 0.911, 0.0652, 0.7793], ["Y", 0.3377, 0.4574, 0.6676], ["Y", 0.9975, 0.9435, 0.8688], ["B", 0.854, 0.5242, 0.6465], ["O", 0.4972, 0.8713, 0.7585], ["Y", 0.4787, 0.7211, 0.7256], ["O", 0.284, 0.2715, 0.7052], ["Y", 0.1956, 0.3816, 0.7375], ["O", 0.5174, 0.4759, 0.6472], ["O", 0.0152, 0.3001, 0.8208], ["O", 0.0152, 0.5297, 0.7063], ["O", 0.797, 0.4642, 0.7567], ["O", 0.6736, 0.6023, 0.7957], ["O", 0.6211, 0.5431, 0.9043], ["Y", 0.8046, 0.3497, 0.7166], ["O", 0.5675, 0.9919, 0.902], ["O", 0.9431, 0.8115, 0.9076], ["O", 0.5408, 0.5356, 0.9605], ["O", 0.1584, 0.1267, 0.7458], ["B", 0.3718, 0.1074, 0.804], ["O", 0.2175, 0.3722, 0.7836], ["O", 0.0822, 0.9441, 0.7984], ["O", 0.231, 0.6581, 0.8968], ["O", 0.3221, 0.651, 0.9604], ["O", 0.0039, 0.9181, 0.7043], ["Y", 0.1747, 0.9971, 0.671], ["B", 0.1686, 0.8919, 0.8053], ["O", 0.9807, 0.4985, 0.9654], ["Y", 0.9835, 0.2287, 0.8657], ["O", 0.9951, 0.9947, 0.6474], ["O", 0.7026, 0.3756, 0.8572], ["Y", 0.3995, 0.9939, 0.8755], ["Y", 0.1402, 0.5027, 0.9342], ["Y", 0.9634, 0.1457, 0.9371], ["O", 0.811, 0.1703, 0.9598], ["O", 0.163, 0.7826, 0.7911], ["Y", 0.3512, 0.6211, 0.8634], ["Y", 0.6808, 0.5794, 0.7428], ["O", 0.9819, 0.5312, 0.6452], ["Y", 0.8182, 0.8437, 0.8026], ["O", 0.5015, 0.9913, 0.9596], ["Y", 0.7956, 0.7998, 0.6739], ["O", 0.1491, 0.3247, 0.6453], ["B", 0.0892, 0.5969, 0.7309], ["B", 0.5172, 0.5709, 0.8988], ["O", 0.6699, 0.8354, 0.9574], ["Y", 0.8049, 0.5441, 0.8268], ["Y", 0.7559, 0.7165, 0.9345], ["O", 0.6208, 0.1597, 0.7], ["O", 0.9916, 0.9813, 0.9591], ["Y", 0.614, 0.992, 0.669], ["O", 0.666, 0.4305, 0.7054], ["O", 0.515, 0.0818, 0.6431], ["O", 0.7891, 0.9891, 0.6939], ["O", 0.1002, 0.5227, 0.7537], ["O", 0.749, 0.1785, 0.8531], ["O", 0.9406, 0.5533, 0.9206], ["Y", 0.3994, 0.2925, 0.8602], ["O", 0.8433, 0.6448, 0.6459], ["O", 0.0261, 0.3224, 0.9064], ["Y", 0.9077, 0.0182, 0.7332], ["O", 0.1672, 0.8162, 0.96], ["O", 0.6582, 0.8335, 0.6458], ["O", 0.4611, 0.5403, 0.7506], ["O", 0.2992, 0.0664, 0.7168], ["O", 0.658, 0.7103, 0.7101], ["O", 0.9936, 0.24, 0.716], ["Y", 0.6735, 0.9404, 0.8651], ["Y", 0.5409, 0.2835, 0.67], ["O", 0.3213, 0.6345, 0.6465], ["O", 0.4405, 0.1946, 0.8999], ["O", 0.306, 0.1564, 0.9589], ["O", 0.869, 0.8034, 0.7564], ["O", 0.8129, 0.1598, 0.6451], ["O", 0.1589, 0.7414, 0.7286], ["O", 0.8831, 0.7583, 0.8413], ["O", 0.2892, 0.5539, 0.7042], ["O", 0.3231, 0.6312, 0.8132], ["O", 0.4282, 0.8619, 0.6983], ["B", 0.663, 0.2404, 0.8514], ["O", 0.8304, 0.3774, 0.8009], ["Y", 0.088, 0.8763, 0.7484], ["Y", 0.0467, 0.68, 0.8839], ["Y", 0.4776, 0.0289, 0.7345], ["O", 0.7348, 0.2247, 0.7606], ["O", 0.5492, 0.7124, 0.8939], ["Y", 0.4847, 0.8119, 0.9356], ["Y", 0.2087, 0.6853, 0.678], ["B", 0.9247, 0.5638, 0.9494], ["O", 0.1642, 0.1808, 0.8568], ["B", 0.2514, 0.1599, 0.7231], ["O", 0.733, 0.3926, 0.6438], ["O", 0.8918, 0.0226, 0.8372], ["O", 0.5262, 0.1534, 0.8431]]}, "definitions": "The barrier for holes is the channel's valence edge less the insulator's, and that for electrons is the insulator's conduction edge less the channel's. By our own rule, the glass's valence edge passes over one filled level for every 20 anions, which in oxides usually puts it 0.2 to 0.7 eV under the highest, and with nitrogen can put it further. Its conduction edge passes over up to as many empty levels that are spread over fewer than ten atoms.", "run_times": ["r²SCAN and HSE06 on the channel's crystal (4 atoms): 11 s on 16 vCPUs (Intel Xeon).", "melt, quench and vibrations of the glass with PET-MAD, 6 runs (100 atoms): 907 to 968 s each on 4 vCPUs (Intel Xeon).", "r²SCAN relaxation of the glass in the DFT code, 6 runs (100 atoms): 92 to 464 s each on 16 vCPUs (AMD EPYC, Intel Xeon).", "levels of the glass in the DFT code, once with HSE06 and twice with dielectric-dependent PBE0, 6 runs (100 atoms): 196 to 310 s each on 16 vCPUs (AMD EPYC, Intel Xeon).", "melt and quench of the insulator on the channel with PET-MAD, 10 runs (287 atoms): 517 to 1,696 s each on 16 vCPUs (AMD EPYC, Intel Xeon).", "r²SCAN relaxation of the stack in the DFT code, 10 runs (377 atoms): 477 to 1,384 s each on 16 vCPUs (Intel Xeon)."]}